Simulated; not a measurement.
{"formula": "Ba2TaOS3", "space_group": "Immm", "property": "electric field gradients and quadrupole couplings", "method": {"name": "r²SCAN", "program": "dft", "known_error": "In our tests on 74 crystals, 83 quadrupole couplings of various elements lay typically 10% from the measured ones, and within 25% four times in five, though small ones can be far off."}, "notes": ["Spin–orbit coupling is left out, which can move the gradients at and beside Ta. In our tests it moved some heavy elements' by next to nothing, and Bi's in Bi₂Se₃ by over half."], "caution": "Some of these results are doubtful; see the notes after them.", "structure": {"cell": {"a": 4.041, "b": 4.905, "c": 16.25}, "sites": [["Ba", "4i", 0, 0, 0.3537], ["Ta", "2a", 0, 0, 0], ["O", "2b", 0, 0.5, 0.5], ["S", "2d", 0.5, 0, 0.5], ["S", "4i", 0, 0, 0.1581]], "relaxed_in": "r²SCAN", "starting_structure": "a calculated one from the Alexandria database"}, "values": {"sites": null}, "ground_state": {"method": "r²SCAN", "program": "dft", "energy_above_hull_meV_per_atom": 74, "magnetic_order": "none"}, "notes_on_the_results": {"notes": ["The gradients are for atoms at rest. Vzz is the tensor's principal value of largest size, in 10²¹ V/m², and η its asymmetry. C_Q is the size of eQVzz/h, for ¹⁷O, which has spin 5/2 and Q = −25.6 mb (Stone, IAEA, INDC(NDS)-0833, 2021). A site's number counts its element's sites in the structure's order. None is given as a value, since a gradient at O didn't settle.", "The gradient at O didn't settle, since its Vzz of about +0.15 changes by 0.05 on a coarser mesh of k-points.", "Vzz at other sites: Ba −5.12, Ta −27.1, S1 −4.13 (with η = 0.89, so of unsure sign), S2 +4.43.", "At another element's site that isn't called unsure, a coarser mesh of k-points may change the gradient by up to a quarter, or by 0.04 × 10²¹ V/m² where it is small."]}, "run_times": {"this_property": ["r²SCAN single point with electric field gradients, 2 runs (7 atoms): 9 s (1,200 k-points) and 16 s (2,688 k-points) on 16 vCPUs (AMD EPYC)."]}}